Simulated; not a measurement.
{"formula": "TlHPO3", "space_group": "P2_1/c", "property": "band gap under pressure", "method": {"name": "r²SCAN, from cells of slightly less and more volume with the shape and atoms relaxed, at 0 K", "program": "dft", "known_error": "In our tests of r²SCAN on nine mostly stiff crystals without moments, the gap's dE/d ln V was on average 1.0 eV from the measured one and its dE/dP 7 meV per GPa, though a soft crystal's error per GPa can be many times that."}, "notes": ["The slopes leave out spin–orbit coupling, which can change them.", "The remaining notes are on the crystal's structure and ground state.", "The gap in r²SCAN is typically 20 to 30% too narrow, by our tests.", "With spin–orbit coupling a gap in r²SCAN is usually too narrow, so it needn't be nearer the real one than the gap without."], "structure": {"cell": {"a": 5.602, "b": 8.443, "c": 7.788, "beta": 95.3}, "sites": [["Tl", "4e", 0.0299, 0.2428, 0.0932], ["H", "4e", 0.4506, 0.6466, 0.693], ["P", "4e", 0.4789, 0.5508, 0.127], ["O", "4e", 0.2184, 0.5407, 0.1604], ["O", "4e", 0.3578, 0.5553, 0.741], ["O", "4e", 0.4075, 0.2146, 0.3706]], "relaxed_in": "r²SCAN", "starting_structure": "a calculated one from the Materials Project"}, "values": {"gap_slope_with_pressure_meV_per_GPa": -64.2, "gap_slope_with_log_volume_eV": 1.26, "least_direct_gap_slope_with_log_volume_eV": 1.08, "hydrostatic_bulk_modulus_GPa": 19.6}, "ground_state": {"method": "r²SCAN", "program": "dft", "energy_above_hull_meV_per_atom": 39, "band_gap_eV": 3.78, "band_gap_with_spin_orbit_eV": 3.55, "magnetic_order": "none"}, "notes_on_the_results": {"notes": ["With 2% less and more volume (steps of 0.02 in ln V), and the shape and atoms relaxed, the pressure changes by +0.42 and −0.37 GPa, which is a bulk modulus of 19.6 GPa. Each 1% of volume changes a by 0.31%, b by 0.08% and c by 0.61%, and the angles too.", "The r²SCAN gap changes by −26 meV when squeezed and by +24 meV when stretched, so dE/d ln V is 1.26 eV and dE/dP is −64.2 meV per GPa.", "The least direct gap changes by −23 meV when squeezed and by +20 meV when stretched, so its dE/d ln V is 1.08 eV and its dE/dP is −54.9 meV per GPa."]}, "run_times": {"this_property": ["r²SCAN relaxation in a fixed cell, 9 runs (24 atoms, 112 k-points): from 11 s (1 step) to 40 s (8 steps) on 16 vCPUs (AMD EPYC), summing to 4.1 min.", "r²SCAN single point with band energies, 3 runs (24 atoms): from 9 s (36 k-points, bands at 41 k-points) to 9 s (24 k-points, bands at 40 k-points) on 16 vCPUs (AMD EPYC), summing to 27 s.", "Together these used 73 vCPU-minutes."]}}